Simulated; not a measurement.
{"film": "amorphous In–Ga–Zn oxide (In:Ga:Zn = 3:1:1)", "defect": "one added H", "method": "Plane-wave PAW DFT in VASP 6.6.1, with the potentials In_d, Ga_d_GW, Zn, O and H, at 450 eV, in a periodic amorphous cell of about 72 metal atoms, made self-consistent at the one k-point (¼, ¼, ¼). Each run begins with a rough one in PBEsol, which in a charged cell gives a BRMIX warning, as it starts from neutral atoms. Every run is a single point at a structure that r²SCAN relaxed in our DFT code, in a cell that a learned potential had quenched. A defect's structure is a minimum from a search about one site. It needn't be the lowest there, nor its charge the stable one. The cell has one defect for about 100 O, and a uniform background cancels any charge. Its O are matched to the perfect film's by the least movement, which also names any vacant site, and a distance from the defect is from the nearest of that site and its H. r²SCAN and LAK are meta-GGAs, and HSE06 is a screened hybrid. A shift is a core electron's binding energy, as XPS sees it, less its element's mean in the perfect cell. An initial-state shift has no hole, and is that of the depth of r²SCAN's 1s level, for the metals too. A shift with the hole comes from the cost in total energy of taking an electron from one atom's O 1s, In 3d, Ga 2p or Zn 2p shell and out of the cell, while the valence electrons relax, without spin, and the atoms and the other core electrons are held. That cost less the 1s level's depth is set against its mean over eight O, or two atoms of that metal, drawn at random from the perfect cell, and the difference is added to the initial-state shift. A defect's cell is aligned with the perfect one on the levels of the half of the atoms that lie furthest from the defect. The atoms described are any hydroxyl's O, the nearest metal to any H on metal and, where electrons are trapped, the nearby metal or pair of metals whose spheres gain most s electrons in r²SCAN. Beside an H, those must also match the metals that hold the electrons in our DFT code. If that leaves no O or no metal, the most changed one is added, which is that within 4 Å whose 1s level the defect moves most, up or down. In, Ga and Zn count as bonded to O within 2.65, 2.35 and 2.5 Å, and to H within 2.45, 2.2 and 2.25, and H to O within 1.3.", "film's_making": "The film is modelled by 8 cubic, periodic and stoichiometric cells of 168 atoms, with no surface and no hydrogen of their own. A learned potential cooled each from a melt, at 10 K/ps from 1,900 to 700 K, at no pressure. r²SCAN relaxed the cells to zero pressure, though a cube keeps a shear stress of about 1 GPa, and aged them: it put a vacancy (neutral, and +2) or a proton at each O, or a hydride beside each metal atom, relaxed, undid that and relaxed again, and kept any form that was over 0.04 eV lower with no O–O or metal–metal bond. A wider search can still find lower ones. A sputtered or ALD film isn't made so, and its structure may differ.", "known_errors": "An initial-state shift can have the wrong sign beside a defect: in our first 450 or so defects, r²SCAN's hole added 0.4 to 1.0 eV at a hydroxyl, and took 0.3 to 1.0 eV from a metal with trapped electrons, 0.2 ± 0.1 from a hydride's metal and 0.1 ± 0.2 from an O beside a vacancy. Beside a charged defect that was alone, with no free carriers, the shifts would be roughly 0.2 eV higher for each positive charge and lower for each negative one, which can be 100% of them, and that isn't added. The few drawn atoms leave the zero of the shifts with a hole unsure by about 0.04 eV, or 8% of a shift of 0.5 eV. In five defects' cells, a cutoff of 600 eV or four k-points moved r²SCAN's shifts by at most 0.01 eV, or 2% of their mean size. Between gases, such shifts were within about 5% of those of PySCF with all electrons, though each metal had only two or three gases. No larger cell was tried, and no second code has repeated a film.", "lab_check": "Against hydroxyls' measured O 1s shifts in eight crystalline hydroxides and oxyhydroxides, r²SCAN's were 14% (0.16 eV) off on average, mostly too small, which passes our bar of 25%. LAK's and HSE06's were 12% off. In amorphous InGaZnO₄, ZnGa₂O₄ and ZnAl₂O₄, seven separations of O 1s from a metal's line, less the same in that metal's own oxide, were 92% (0.23 eV) off in r²SCAN, which misses that bar, though the sources themselves scatter by 0.1 to 0.3 eV. The shifts of metal–metal bonds in GaSe and InSe had the right sign and were 33% too small, but are too few for a test. No shift at a vacancy or a hydride was checked.", "series": "XPS shifts: added H atoms in amorphous In–Ga–Zn oxide (In:Ga:Zn = 3:1:1)", "cell": {"name": "cell 1, site 112", "atoms_with_no_defect": "In42 Ga14 Zn14 O98", "side_Å": 13.01, "film's_density_g/cm³": 6.27}, "charge": "+1", "hydrogen_is": "a hydroxyl", "atoms_within_4_Å_of_the_defect_or_described_below,_by_their_numbers_in_this_cell,_xyz_in_Å": "H 168: 0.00 0.00 0.00; O 82: -0.68 -0.33 -0.65; O 152: 1.48 0.53 0.43; In 9: 1.44 1.10 -1.64; In 30: -2.01 1.01 -1.62; Zn 61: 2.47 -1.32 0.20; In 18: -0.14 -1.76 -2.21; O 101: -0.20 2.44 -1.52; In 37: 1.41 -0.23 2.52; O 114: 1.43 -2.20 1.74; O 109: 1.37 -2.73 -0.95; O 122: -1.63 -2.35 1.50; O 112: -0.22 2.75 1.79; O 151: -0.61 0.07 3.29; O 130: -2.25 2.49 0.23; O 128: 1.52 -0.45 -2.98; Ga 52: -0.57 3.33 0.09; In 26: -0.02 -3.36 0.58; In 12: -2.05 1.74 2.26; O 89: -1.71 -0.62 -3.12; O 78: -3.64 -0.32 -0.65; O 125: -1.44 -3.25 -1.11; Ga 48: -1.84 -1.32 2.96; In 40: -3.10 -2.27 -0.03; In 22: 3.29 1.82 1.15; O 119: 3.56 -0.27 1.74", "atoms": [{"line": "O 1s of atom 82", "is": "a hydroxyl's O", "neighbours_(and_how_many_O_each_metal_has)": "In at 2.12 Å (7 O), In at 2.18 Å (6 O); H at 0.992 Å", "from_the_defect_Å": 0.99, "in_the_perfect_film": "In at 2.06 Å (7 O), In at 2.09 Å (6 O), In at 2.15 Å (5 O)", "moved_from_there_Å": 0.31, "initial-state_shift_in_r²SCAN_eV": 0.46, "of_which_the_change_from_the_perfect_film_eV": 0.99, "shift_with_the_hole_eV": {"r²SCAN": 0.97, "LAK": 1.11, "HSE06": 0.97}}, {"line": "In 3d of atom 9", "is": "the most changed metal within 4 Å", "neighbours": "O at 2.05, 2.12, 2.13, 2.15 and 2.35 Å; nearest metal In at 3.10 Å", "from_the_defect_Å": 2.44, "in_the_perfect_film": "O at 2.05, 2.08, 2.14, 2.15 and 2.17 Å; nearest metal Zn at 3.08 Å", "moved_from_there_Å": 0.35, "initial-state_shift_in_r²SCAN_eV": 0.36, "of_which_the_change_from_the_perfect_film_eV": 0.54, "shift_with_the_hole_eV": {"r²SCAN": 0.27, "LAK": 0.29, "HSE06": 0.28}}], "other_atoms_within_4_Å": {"columns": "the atom (and its neighbours), its distance from the defect in Å, its initial-state shift in r²SCAN, and the change in that from the perfect film, in eV", "rows": ["O 152 (In3Zn) 1.63 -0.13 0.28", "In 30 (7 O) 2.77 0.49 0.14", "Zn 61 (5 O) 2.81 0.09 -0.06", "In 18 (6 O) 2.83 -0.48 0.05", "O 101 (In3Ga) 2.88 0.78 0.22", "In 37 (6 O) 2.89 0.10 0.18", "O 114 (In2GaZn) 3.15 0.17 -0.01", "O 109 (In3Zn) 3.19 0.21 0.08", "O 122 (In2Ga) 3.23 0.00 -0.04", "O 112 (In2Ga) 3.29 -0.07 0.08", "O 151 (In3Ga) 3.34 0.88 0.01", "O 130 (In3Ga) 3.36 0.46 0.03", "O 128 (In2Zn2) 3.37 -0.05 0.10", "Ga 52 (4 O) 3.38 0.38 0.06", "In 26 (5 O) 3.41 0.12 0.01", "In 12 (5 O) 3.51 0.46 0.00", "O 89 (In2GaZn) 3.62 -0.20 0.22", "O 78 (In4) 3.71 0.16 -0.03", "O 125 (In3Ga) 3.72 -0.20 -0.04", "Ga 48 (4 O) 3.73 0.29 -0.03", "In 40 (5 O) 3.84 -0.05 -0.02", "In 22 (6 O) 3.94 0.17 0.01", "O 119 (In3Zn) 3.98 -0.47 0.27"]}, "initial-state_shifts_in_r²SCAN_of_the_cell's_97_O_other_than_a_hydroxyl's": {"mean_change_from_the_perfect_film_of_the_13_within_4_Å_eV": 0.09, "greatest_eV": {"here": 0.94, "at_the_same_sites_in_the_perfect_film": 0.86}, "number_over_+0.8_eV": {"here": 2, "at_the_same_sites_in_the_perfect_film": 3}}, "rough_addition_to_the_shifts_beside_the_defect_if_it_were_alone,_with_no_background_or_free_carriers,_as_a_point_charge_in_the_film's_calculated_static_permittivity_eV": 0.18, "mean_seconds_for_one_hole_on_16_vCPUs,_with_the_last_two_starting_from_r²SCAN's_orbitals": {"the start in PBEsol": 308, "r²SCAN": 474, "LAK": 586, "HSE06": 3016}, "run_times": ["r²SCAN ground state, with core levels and field gradients, in VASP, 2 runs (168 to 169 atoms): 529 to 929 s each on 16 vCPUs (AMD EPYC, Intel Xeon).", "single points with a core hole in r²SCAN, then LAK, then HSE06, in VASP, 2 runs (169 atoms): 4,192 to 4,578 s each on 16 vCPUs (AMD EPYC).", "LAK ground state, with core levels and field gradients, in VASP (169 atoms): 953 s on 16 vCPUs (AMD EPYC).", "HSE06 ground state, with core levels and field gradients, in VASP (169 atoms): 2,028 s on 16 vCPUs (AMD EPYC)."]}